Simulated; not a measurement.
{"formula": "Hg2Mo2O7", "space_group": "P-1", "property": "lattice thermal conductivity", "of": {"temperature_K": 600}, "method": {"name": "the phonons' Boltzmann equation with three-phonon, four-phonon and isotope scattering, and wave-like tunnelling between branches, on forces from r²SCAN", "program": "The DFT code, phono3py 4.13 and FourPhonon 1.3, with our own scripts for the force constants", "known_error": "In our test of r²SCAN near 300 K on 7 crystals with such strongly damped phonons, it was typically a factor of 1.4 from the measured value, and mostly too low."}, "notes": ["The crystal is taken as perfectly ordered, and any mixing of its elements on one kind of site, as in a solid solution, would usually lower the conductivity, and greatly if their masses differ widely.", "The conductivity is a mean over directions, for the perfect lattice as it is at 0 K, whether or not that survives to this temperature.", "The force constants were fitted to the forces in 142 randomly displaced supercells, with Born charges found by perturbation theory with r²SCAN.", "The strongest bonds set the cubic forces' share, which says little of a loosely held atom.", "The carriers' medians are weighted by the heat that each mode carries, and that of the free path needn't be the product of the other two. These medians follow whichever modes still carry the heat, so more scattering can raise them.", "The carriers' speed along a direction is only its part that way, and the figures that name no direction are of the mean.", "Branches are counted from the lowest at each wavevector.", "The phonons' mesh has 343 wavevectors, and a listed mode's share of the heat is that of all its equivalent wavevectors together. The modes nearest Γ also stand for the longer waves that the mesh misses, so their shares, and those of the lowest frequencies, depend on the mesh. The four-phonon rates are sampled at random, so the lifetime and share of a mode that is scattered mostly that way can be far off.", "Tunnelling between branches is in the conductivity, and is left out of the shares of the heat and of the medians.", "An element's sites are numbered in the order in which the structure lists them.", "Wavevectors q are in the reciprocal axes of the conventional cell.", "The values leave out spin–orbit coupling.", "The remaining notes are on the crystal's structure and ground state.", "The gap in r²SCAN is typically 20 to 30% too narrow, by our tests."], "caution": "Some of these results are doubtful; see the notes after them.", "values": {"conductivity_W_per_m_K": 1.4, "conductivity_by_axis_W_per_m_K": {"a": 1.7, "b": 1.3, "c": 1.6}, "principal_conductivities_W_per_m_K": [0.76, 1.3, 2.1], "isotopically_pure_conductivity_W_per_m_K": 1.4, "conductivity_in_100_nm_grains_W_per_m_K": 1.3, "conductivity_by_axis_within_one_100_nm_grain_W_per_m_K": {"a": 1.6, "b": 1.2, "c": 1.5}, "frequency_below_which_heat_is_carried_in_100_nm_grains_cm-1": {"50%": 62, "90%": 765}, "percent_of_heat_by_the_lowest_three_branches_in_100_nm_grains": 40, "lattice_thermal_diffusivity_mm2_per_s": 0.54, "isochoric_heat_capacity_MJ_per_m3_K": 2.52, "heat_carriers": {"median_free_path_nm": 3.5, "median_speed_km_per_s": 2.1, "median_lifetime_ps": 2.5, "percent_of_heat_capacity_that_carries_half_the_heat": 2.0}, "heat_carriers_along_the_best_direction": {"median_speed_km_per_s": 1.9, "median_lifetime_ps": 2.6, "percent_of_heat_capacity_that_carries_half_the_heat": 0.78}, "heat_carriers_along_the_worst_direction": {"median_speed_km_per_s": 1.1, "median_lifetime_ps": 3.7, "percent_of_heat_capacity_that_carries_half_the_heat": 0.49}, "frequency_below_which_heat_is_carried_cm-1": {"50%": 50, "90%": 697}, "percent_of_heat_by_frequency_cm-1": {"0 to 100": 65, "100 to 200": 7, "200 to 300": 4, "300 to 400": 2, "400 to 500": 0, "500 to 600": 5, "600 to 700": 6, "700 to 800": 2, "800 to 900": 7, "over 900": 1}, "percent_of_heat_by_branch": {"1": 13, "2": 21, "3": 11, "4": 1, "5": 4, "6": 1, "7 to 66": 48}, "modes_that_carry_the_most_heat": [{"branch": 2, "at": "q = (0, 1/7, 0)", "equivalent_wavevectors": 2, "frequency_cm-1": 17, "speed_km_per_s": 3.4, "lifetime_ps": 18, "percent_of_heat": 3.3}, {"branch": 3, "at": "q = (0, 0, 1/7)", "equivalent_wavevectors": 2, "frequency_cm-1": 26, "speed_km_per_s": 4.8, "lifetime_ps": 8.4, "percent_of_heat": 2.8}, {"branch": 3, "at": "q = (1/7, 0, 0)", "equivalent_wavevectors": 2, "frequency_cm-1": 27, "speed_km_per_s": 3.7, "lifetime_ps": 8.8, "percent_of_heat": 2.0}, {"branch": 2, "at": "q = (0, 0, 1/7)", "equivalent_wavevectors": 2, "frequency_cm-1": 15, "speed_km_per_s": 2.6, "lifetime_ps": 17, "percent_of_heat": 1.7}, {"branch": 3, "at": "q = (0, 1/7, 0)", "equivalent_wavevectors": 2, "frequency_cm-1": 24, "speed_km_per_s": 2.7, "lifetime_ps": 11, "percent_of_heat": 1.3}, {"branch": 2, "at": "q = (1/7, 1/7, −1/7)", "equivalent_wavevectors": 2, "frequency_cm-1": 25, "speed_km_per_s": 3.8, "lifetime_ps": 7.9, "percent_of_heat": 1.3}, {"branch": 2, "at": "q = (1/7, 1/7, 1/7)", "equivalent_wavevectors": 2, "frequency_cm-1": 21, "speed_km_per_s": 2.3, "lifetime_ps": 14, "percent_of_heat": 1.2}, {"branch": 2, "at": "q = (0, 1/7, 1/7)", "equivalent_wavevectors": 2, "frequency_cm-1": 19, "speed_km_per_s": 2.9, "lifetime_ps": 9.1, "percent_of_heat": 1.2}], "heat_capacity_weighted_anharmonic_linewidth_percent_of_frequency": 7.1, "that_linewidth_without_four_phonon_scattering_percent": 4.7, "cubic_forces_at_classical_thermal_displacements_percent_of_harmonic": 21, "four_phonon_percent_of_heat_carrying_phonons_scattering": 29, "tunnelling_percent_of_conductivity": 39}, "structure": {"cell": {"a": 7.075, "b": 7.173, "c": 8.173, "alpha": 64.68, "beta": 66.87, "gamma": 67.11}, "sites": [["Hg", "2i", 0.1259, 0.3249, 0.3792], ["Hg", "2i", 0.3172, 0.173, 0.6335], ["Mo", "2i", 0.2004, 0.6219, 0.8787], ["Mo", "2i", 0.3098, 0.8728, 0.1367], ["O", "2i", 0.0344, 0.5, 0.8364], ["O", "2i", 0.0963, 0.0955, 0.1646], ["O", "2i", 0.2031, 0.7855, 0.0094], ["O", "2i", 0.2685, 0.6836, 0.3548], ["O", "2i", 0.3234, 0.7524, 0.6536], ["O", "2i", 0.3991, 0.3923, 0.9458], ["O", "2i", 0.4692, 0.0455, 0.8487]], "relaxed_in": "r²SCAN", "starting_structure": "a calculated one from the Materials Project"}, "ground_state": {"method": "r²SCAN", "program": "dft", "energy_above_hull_meV_per_atom": 0, "magnetic_order": "none"}, "notes_on_the_results": {"notes": ["The direction of the lowest principal value lies 31° from the normal to a and b.", "The conductivity would be 29% higher without four-phonon scattering, and unchanged in the relaxation-time approximation.", "Our own correction for the longest sound waves, which phono3py's mesh samples poorly, gives 7% of the conductivity.", "The grains' walls are taken to scatter every phonon. The conductivity in grains includes 0.54 W/(m K) of tunnelling, which was calculated again with the walls' scattering added to the modes' widths. The values by axis within one grain include tunnelling.", "Tunnelling isn't calculated again for the mean values without four-phonon scattering and with one isotope of each element, but is held at 0.54 W/(m K).", "By the fitted force constants, the lowest optical mode at Γ is 36 cm⁻¹, with 86% of its kinetic energy on Hg (51% on Hg1 and 35% on Hg2); and the lowest mode of the waves that double the cell, at q = (1/2, 1/2, 0), is 19 cm⁻¹, with 45% of its kinetic energy on O (13% on O5 and 12% on O4), 30% on Mo (16% on Mo1 and 14% on Mo2) and 26% on Hg (20% on Hg2). Under 40 cm⁻¹ the fit can be off by tens of cm⁻¹, and can hide a weak instability. A mode can be low because its atoms are heavy, so these shares needn't show which atom is held most loosely.", "At 600 K its phonons are strongly damped. Heat then also shifts their frequencies, which is left out, and can change the value by a third or more.", "A separate calculation of its harmonic spectrum, by frozen waves, found no imaginary mode at its own wavevectors."]}, "run_times": {"this_property": ["Drawing of randomly displaced supercells: 4 s on 4 vCPUs (AMD EPYC).", "r²SCAN single point, 98 runs: from 13 s (88 atoms, 2 k-points) to 2.4 min (88 atoms, 4 k-points) on 4 vCPUs, summing to 68 min.", "r²SCAN single point, 46 runs: from 5 s (66 atoms, 4 k-points) to 54 s (110 atoms, 4 k-points) on 16 vCPUs, summing to 11 min.", "r²SCAN single point, 2 runs: 4 s (66 atoms, 9 k-points) and 4 s (110 atoms, 2×2×2 k-mesh) on one H100 GPU.", "r²SCAN DFPT permittivity and Born charges with their ground state (22 atoms, 48 k-points, further k-points of its own for the field's response): 46 s on 16 vCPUs (Intel Xeon).", "phono3py and FourPhonon, phonon Boltzmann transport with three-phonon scattering and randomly sampled four-phonon processes, after a fit of force constants to given forces (22 atoms, 343 three-phonon q-points): 20 min on 16 vCPUs (AMD EPYC).", "Together these used 13 vCPU-hours and 7 s of an H100."]}}